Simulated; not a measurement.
{"formula": "KAg2SbS4", "space_group": "I-42m", "property": "relaxed structure and ground state", "method": {"name": "r²SCAN+D3", "program": "dft", "in_general": "The crystal is relaxed with density functional theory in a plane-wave PAW code, using r²SCAN+D3, with spin. That is r²SCAN, a meta-GGA functional, with the D3(BJ) correction for dispersion forces. DFT starts from a learned potential's guess (PET-MAD or PET-OMat) where that lies near the starting structure, and from the starting structure too where the guess goes far. A few collinear magnetic orders are tried wherever a moment survives, and the relaxation keeps the starting symmetry unless such an order lowers it. All this is at 0 K, for perfectly ordered crystals, without zero-point energy, spin–orbit coupling or a Hubbard U. D3 adds an attraction between pairs of atoms, whose strength goes by their elements and their numbers of neighbours. It is used with Becke–Johnson damping and without its three-body term. D4 has one, but its pair terms differ too, since they depend on charges and have other fitted numbers. In the binding between layers, chains or molecules, that difference outweighed the triples in about half of 38 crystals that we compared. For some elements the pairs' strength can change abruptly with the number of neighbours, which put steps of up to 75 meV per atom in the energies of their measured crystals as we scaled the cells. Such steps turned up with Cr, Mn, Fe, Co, Ni, Ge, Mo, Tc, Ru, Pd, In, Sn, W, Re, Tl and Pb, though seldom with some of them."}, "structure": {"cell": {"a": 6.858, "c": 8.356}, "sites": [["K", "2a", 0, 0, 0], ["Ag", "4d", 0, 0.5, 0.25], ["Sb", "2b", 0, 0, 0.5], ["S", "8i", 0.1996, 0.1996, 0.3411]], "relaxed_in": "r²SCAN+D3", "starting_structure": "a measured one from the Crystallography Open Database", "before_relaxation": {"space_group": "I-42m", "cell": {"a": 6.886, "c": 8.438}, "sites": [["K", "2a", 0, 0, 0], ["Ag", "4d", 0, 0.5, 0.25], ["Sb", "2b", 0, 0, 0.5], ["S", "8i", 0.199, 0.199, 0.342]]}}, "values": {"volume_Å3_per_atom": 24.56, "density_g_per_cm3": 4.27, "formation_energy_eV_per_atom": -0.488, "band_gap_eV": 0.64, "least_direct_gap_eV": 1.38, "magnetic_order": "none"}, "measured": ["Measured at an unlisted temperature: a = 6.886 Å and c = 8.438 Å (Schimek et al., Journal of Solid State Chemistry, 1996; COD 1509659). The relaxed volume is 1.8% smaller. In the measured cell, the relaxed fractional coordinates put every atom within 0.01 Å of its measured place."], "notes_on_the_results": {"notes": ["Relaxed KAg₂SbS₄: space group I-42m, 8 atoms in the primitive cell, 24.56 Å³ per atom, 4.27 g/cm³", "Neighbours: K has 8 S (4 at 3.20 and 4 at 3.45 Å) [KS₈ triangular dodecahedron]. Ag has 4 S at 2.59 Å [AgS₄, with angles of 95 and 146°]. Sb has 4 S at 2.35 Å [SbS₄ tetrahedron]. S has 1 Sb at 2.35 Å, 2 Ag at 2.59 Å and 2 K at 3.20 and 3.45 Å.", "Formation energy: −0.488 eV per atom, from bcc K (space group Im-3m), fcc Ag (space group Fm-3m), rhombohedral Sb (space group R-3m) and orthorhombic S₈ (space group Fddd).", "Magnetism: no moments survive from a start with parallel spins.", "Band gap (r²SCAN+D3): 0.64 eV, indirect, from the zone-boundary point k = (0, 0, 1) to Γ. The least direct gap is 1.38 eV, at the zone-boundary point k = (0, 0, 1). Here k is in the reciprocal axes of the conventional cell."]}, "run_times": {"this_calculation": ["r²SCAN+D3 single point, 3 runs (8 atoms): from 13 s (75 k-points, spin-polarised) to 22 s (6×6×6 k-mesh) on 4 vCPUs (Intel Xeon), summing to 56 s.", "r²SCAN+D3 relaxation, 2 runs (8 atoms): 18 s (75 k-points, 6 steps) and 21 s (5×5×5 k-mesh, 2 steps) on 4 vCPUs (Intel Xeon).", "r²SCAN+D3 single point with band energies, 2 runs (8 atoms, 5×5×5 k-mesh): 15 s (bands at 6 k-points) and 34 s (bands at 66 k-points) on 4 vCPUs (Intel Xeon).", "s-dftd3, D3 dispersion energies at several volumes (8 atoms): 1 s on 4 vCPUs (AMD EPYC).", "Together these used 9.7 vCPU-minutes."]}}